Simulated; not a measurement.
{"formula": "RbCaFe4As4", "space_group": "P4/mmm", "property": "altermagnetism and spin splitting", "method": {"name": "r²SCAN", "program": "dft", "known_error": "Its classing of a given order agreed with a second analysis for all 137 antiferromagnets in our tests, so it is as sure as the calculated order and structure."}, "notes": ["These values belong to the calculated collinear order, which may well not be the real one, and another order would have others.", "In the calculated order, spins are opposed in half of the Fe–Fe pairs at 2.77 Å and in all at 3.91 Å. The real crystal's pattern can be another.", "The remaining notes are on the crystal's structure and ground state.", "r²SCAN puts the magnetic metals Cr, Fe and Co too low in energy beside many of their compounds, so one that has been made can seem unstable, most of all where that element is among its competing phases.", "In square sheets of Fe in tetrahedra, r²SCAN gives moments that are too large, and often a gap. Real crystals with such sheets are mostly metals, with smaller moments or, as in FeSe and LiFeAs, no magnetic order.", "r²SCAN can give a metal moments that are too large, or that the real one lacks, and can choose the wrong order."], "caution": "The crystal's structure or ground state is in some doubt; see the notes after the results.", "structure": {"cell": {"a": 3.911, "c": 13.468}, "sites": [["Rb", "1a", 0, 0, 0], ["Ca", "1d", 0.5, 0.5, 0.5], ["Fe", "4i", 0, 0.5, 0.272], ["As", "2g", 0, 0, 0.3804], ["As", "2h", 0.5, 0.5, 0.1669]], "relaxed_in": "r²SCAN", "starting_structure": "a calculated one from the Materials Project"}, "values": {"is_altermagnet": false, "largest_spin_moment_within_a_sphere_μB": 2.85, "best_other_order_less_best_altermagnet_meV_per_magnetic_atom": -107}, "ground_state": {"method": "r²SCAN", "program": "dft", "energy_above_hull_meV_per_atom": 25, "magnetic_order": "antiferromagnetic"}, "notes_on_the_results": {"notes": ["It isn't an altermagnet, since a translation takes one spin's atoms to the other's, which makes the two spins' bands the same at every k-point. Of the orders that were searched, the best altermagnet lies 107 meV per Fe higher. That compares the best order of each sort on the structure and k-points of the search's rougher runs, and so leaves out what each gains by relaxing.", "The remaining notes are on the crystal's structure and ground state.", "In its magnetic order, a distortion strains the crystal by up to 1.7%, which is averaged out in the structure that is given."]}}